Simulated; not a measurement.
{"formula": "Na2Al2Si3O10·2H2O", "space_group": "Fdd2", "property": "surface energy and band edges", "of": {"face": "(0 1 0)", "termination": "H, with AlO at 0.19 Å beneath it as cut"}, "method": {"name": "r²SCAN on a slab, with HSE06 for the band edges that are marked so", "program": "dft", "known_error": "In our tests on ten faces, ionisation energies were on average 0.4 eV off in HSE06 and 0.8 in r²SCAN, and up to 1.1 and 1.7 too low (MgO), and seven faces' affinities 0.3 and 0.4 eV off on average, and up to 0.9 and 1.2; the surface energy is untested."}, "notes": ["The band edges are the crystal's own, and leave out the face's states in the gap.", "The cut breaks 3.3 Al–O (1.75 Å) and 3.3 Na–O (2.39 Å) bonds per nm², besides 3.3 H···O (1.85 Å) hydrogen bonds, for the two new faces together.", "The slab is bare and stoichiometric. A learned potential (PET-OMat) chose its cut and starting positions, from which r²SCAN relaxed it, with its middle held. A reconstruction may have been missed.", "The remaining notes are on the crystal's structure and ground state.", "The gap in r²SCAN is typically 20 to 30% too narrow, by our tests."], "caution": "The crystal's structure or ground state is in some doubt; see the notes after the results.", "structure": {"cell": {"a": 18.266, "b": 18.591, "c": 6.585}, "sites": [["Na", "16b", 0.0297, 0.2193, 0], ["Al", "16b", 0.0366, 0.4054, 0.2523], ["H", "16b", 0.051, 0.3562, 0.8309], ["H", "16b", 0.1026, 0.3118, 0.6875], ["Si", "8a", 0, 0, 0.3672], ["Si", "16b", 0.0975, 0.0382, 0.9944], ["O", "16b", 0.0225, 0.4308, 0.0002], ["O", "16b", 0.0449, 0.0978, 0.8914], ["O", "16b", 0.0559, 0.3108, 0.7567], ["O", "16b", 0.0702, 0.0226, 0.2277], ["O", "16b", 0.0687, 0.3167, 0.2577], ["O", "16b", 0.0984, 0.4641, 0.3672]], "relaxed_in": "r²SCAN", "starting_structure": "a measured one from the Crystallography Open Database", "slab": {"atoms": 138, "thickness_A": 27.9, "surface_cell": {"a": 6.59, "b": 9.71, "gamma": 109.8}}}, "values": {"surface_energy_J_per_m2": 0.79, "ionisation_energy_eV": 7.7, "electron_affinity_eV": 2.44, "ionisation_energy_hse06_eV": 8.56, "electron_affinity_hse06_eV": 2.14, "gap_at_face_eV": 4.61, "filled_surface_states_above_valence_top_eV": 0.66, "tensile_surface_stress_averaged_over_directions_N_per_m": -0.4, "outer_atoms_move_out_from_slab_middle_A": {"H": -0.23}}, "ground_state": {"method": "r²SCAN", "program": "dft", "energy_above_hull_meV_per_atom": 0, "magnetic_order": "none"}, "notes_on_the_results": {"notes": ["The remaining notes are on the crystal's structure and ground state.", "Learned potentials relaxed some other structures of this formula and put them higher, and DFT didn't calculate them, so one may still be lower."]}, "run_times": {"this_property": ["The learned potential PET-OMat, first guess at the structure, which DFT may not use (46 atoms): 18 s on 4 vCPUs (Intel Xeon).", "The learned potential PET-OMat, screening and relaxations of candidate slabs, 6 runs: from 8 s (at most 128 atoms) to 18 min (at most 200 atoms, 9 faces) on 16 vCPUs, summing to 52 min.", "r²SCAN relaxation in a fixed cell, 5 runs (6 k-points, cell with vacuum): from 53 s (92 atoms, 8 steps) to 2.5 min (138 atoms, 9 steps) on 16 vCPUs (Intel Xeon), summing to 7.1 min.", "r²SCAN single point, 17 runs: from 13 s (46 atoms, 32 k-points) to 24 min (230 atoms, 30 k-points, cell with vacuum) on 16 vCPUs, summing to 60 min.", "r²SCAN single point with band energies, 2 runs (138 atoms, 12 k-points, bands at 17 k-points, cell with vacuum): 3.3 to 5.8 min each on 16 vCPUs (Intel Xeon).", "r²SCAN single point with band energies, 2 runs (46 atoms, bands at 1 k-point): 36 s (12 k-points) and 50 s (24 k-points) on 4 vCPUs (Intel Xeon).", "HSE06 single point with band energies (46 atoms, 12 k-points, bands at 1 k-point): 35 s on 16 vCPUs (Intel Xeon).", "HSE06 single point, 2 runs (92 atoms, 4 k-points, cell with vacuum): 1.9 to 2.4 min each on 16 vCPUs (Intel Xeon).", "Together these used 35 vCPU-hours.", "These runs were for 5 cuts of its faces together."]}}